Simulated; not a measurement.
{"material": "amorphous SiO₂/largely crystalline HfO₂ with an oxide layer of 75% Be and 25% In", "family": "dipole layers between amorphous silica and largely crystalline hafnia", "design": {"dopant": "In", "codopant": "Be", "share": 75}, "added_cations_1e14_per_cm2": {"Be": 5.44, "In": 1.81}, "method": "Learned potentials made this structure. NEP89 quenched the two films, and PET-MAD relaxed them, and then, with every mass set to 25 u, melted the middle of the stack at 5000 K, held it at 3200 K for 4.5 ps, cooled it to 1400 K in 9 ps and then to 100 K, and relaxed it. r²SCAN at 500 eV (PAW, Γ point, dipole correction) then relaxed it for up to 12 steps, towards 0.12 eV/Å. Atoms tagged 0 stayed where the potentials put them, and those tagged 2 moved as one body. The undoped stacks' and crystalline oxides' values were calculated beforehand in the DFT code, with the same PAW files. A threshold shift is the vacuum step of a blank, which is the same stack with a layer of HfO₂, less this stack's.", "check_against_measurements": "This method missed its check: for six elements, differences between mean shifts were 0.32 V off, where 0.25 was allowed and predicting no change gives 0.44. That supports a large change's direction, and not its size. The other quantities are unchecked. No measured shift was compared for Be. No measured shift was compared for In.", "limits": "There is no silicon channel, gate metal or fixed charge, and the layer was put at the interface by hand. The potentials have no explicit long-range electrostatics. PET-MAD's energies favour large dipoles more than r²SCAN's do, so it probably exaggerates differences between layers. The slab's free faces can set its gap. The melt's height is fixed by an assumed volume for each oxide, which the added thickness mostly repeats.", "note": "This is one small glass. Its step scatters from glass to glass by 0.6 to 1.2 V, depending on the layer, so only the mean of many is a prediction. A state's shares are as the DFT code divides it among the atoms, and another division would give other shares.", "zero_of_the_shifts": "The blank only adds HfO₂ to HfO₂, which should shift nothing, yet its vacuum step lies 0.26 ± 0.05 V from that of the stack with no layer, for an unknown cause. So the zero of these shifts is unsure by about that much, and those from the blank were mostly more negative than the measured ones.", "threshold_shift_of_all_cells_V": {"mean": 0.143, "standard_error": 0.076, "cells": 128, "mean_from_the_stack_with_no_layer": 0.407}, "r2SCAN": {"vacuum_step_hafnia_less_silica_eV": -2.187, "slab_gap_eV": 3.857, "highest_filled_state_shares": {"Si": 0.0, "O": 0.93, "Hf": 0.03, "In": 0.01, "Be": 0.02}, "lowest_empty_state_shares": {"Si": 0.0, "O": 0.42, "Hf": 0.56, "In": 0.02, "Be": 0.01}, "threshold_shift_V": 0.714, "largest_force_left_eV_per_angstrom": 0.051, "dopants": {"Be": {"effective_coordination_number": 3.35, "oxygen_bond_angstrom": 1.6, "share_of_its_oxygens_on_Si": 0.39, "share_of_its_oxygens_on_Hf": 0.78}, "In": {"effective_coordination_number": 3.97, "oxygen_bond_angstrom": 2.074, "share_of_its_oxygens_on_Si": 0.38, "share_of_its_oxygens_on_Hf": 0.62}}, "Si_O_Si_bridges": 43, "oxygens_on_one_Si": 10, "O_O_bonds": 0}, "structure_from_the_learned_potentials": {"cell_angstrom": [10.5, 10.5, 28.0], "elements": "Si Si O O O O O Si O O Si O O O Si O O O Si O O Si Si O O O O Si O O O O Si O Si O Si O Si O O O O O Si O Si Si Si O O Si Si O O O O O O Si O O O O O Si O Si Si O Si O O O O Hf O Hf Hf Hf O O O O O O Hf Hf Hf O O O Hf Hf Hf O O O O O Hf O O O O Hf Hf O O Hf O Hf O O O Hf Hf O O O Hf Hf O O Hf O Hf Hf O Hf O Hf O O O O O O O O O O O O In O Be In O O O O O O Be O Be Be Be Be O", "tags": "00011101010000001100100100011011000111101101111110000000010110110001011022212212211211211212211211212222111122221212121212111122212211111111222211111111111111111", "positions_angstrom": [[7.484, 8.54, 6.294], [7.099, 0.85, 6.283], [1.597, 6.34, 5.952], [6.181, 8.574, 13.315], [5.446, 4.384, 12.177], [8.212, 9.641, 11.735], [4.735, 9.194, 8.961], [1.476, 7.986, 11.105], [6.748, 2.186, 5.416], [10.439, 0.543, 11.19], [2.865, 2.581, 6.419], [6.34, 3.605, 7.527], [8.898, 7.745, 6.341], [1.711, 3.65, 5.982], [1.023, 4.974, 6.593], [5.766, 0.5, 7.182], [7.479, 7.73, 17.26], [8.065, 4.613, 11.93], [5.43, 6.338, 6.058], [4.28, 2.982, 5.779], [6.842, 2.558, 10.834], [6.027, 9.98, 8.433], [9.657, 0.68, 8.113], [10.118, 2.99, 11.467], [5.428, 6.012, 7.673], [2.886, 7.628, 7.909], [1.308, 4.886, 8.195], [6.797, 0.17, 15.478], [1.597, 6.562, 10.34], [9.919, 5.189, 6.402], [6.609, 0.267, 9.705], [10.423, 5.13, 12.913], [6.574, 5.019, 8.31], [10.076, 2.051, 8.907], [5.82, 3.424, 5.986], [1.835, 2.071, 10.284], [5.878, 1.27, 10.731], [6.438, 1.773, 15.446], [3.831, 4.417, 11.955], [6.456, 7.503, 5.628], [4.396, 1.633, 10.117], [9.96, 5.164, 10.193], [7.07, 8.876, 7.842], [1.801, 7.95, 12.713], [6.712, 4.12, 11.237], [6.45, 4.943, 9.877], [9.652, 4.52, 11.648], [7.72, 9.041, 13.204], [9.523, 9.771, 10.789], [3.097, 2.569, 8.018], [2.08, 8.963, 5.823], [1.762, 10.338, 6.653], [2.645, 7.499, 6.304], [8.332, 1.097, 7.303], [2.472, 10.2, 8.097], [7.482, 9.965, 5.482], [10.321, 6.966, 8.352], [2.555, 8.912, 10.334], [4.007, 6.961, 5.615], [0.588, 5.877, 9.293], [1.188, 4.57, 16.74], [2.395, 1.121, 5.898], [9.303, 10.005, 9.186], [3.51, 4.054, 10.367], [0.201, 0.15, 6.982], [9.241, 6.435, 7.231], [7.943, 5.784, 7.922], [0.237, 1.942, 10.435], [3.154, 8.936, 8.831], [10.44, 8.455, 10.98], [3.201, 2.632, 9.632], [5.884, 4.93, 5.33], [5.677, 4.095, 20.654], [5.68, 7.596, 20.647], [8.205, 0.602, 20.848], [2.96, 5.608, 16.656], [8.202, 7.6, 20.845], [4.421, 0.595, 22.231], [5.868, 0.575, 18.537], [9.671, 4.098, 22.243], [2.951, 7.592, 20.838], [8.76, 7.898, 13.593], [4.906, 2.038, 17.525], [0.43, 0.608, 20.649], [1.642, 5.878, 19.053], [9.093, 3.307, 14.989], [4.422, 4.093, 22.236], [8.346, 2.479, 16.49], [0.636, 0.47, 18.335], [5.711, 2.347, 22.611], [3.218, 5.772, 12.456], [0.426, 4.095, 20.66], [9.671, 7.598, 22.232], [8.219, 5.761, 17.244], [0.466, 4.227, 18.553], [3.271, 2.341, 22.665], [7.032, 9.358, 19.049], [10.226, 1.264, 16.63], [0.462, 9.35, 22.594], [1.843, 7.588, 16.988], [1.839, 9.346, 21.126], [0.429, 7.594, 20.649], [2.955, 0.598, 20.84], [3.272, 9.343, 22.652], [3.65, 1.77, 15.054], [0.54, 7.638, 18.556], [3.286, 8.944, 16.626], [7.487, 0.178, 17.019], [8.521, 5.853, 22.664], [9.674, 0.599, 22.234], [5.682, 0.605, 20.652], [1.835, 2.345, 21.139], [1.253, 2.347, 18.94], [5.71, 9.346, 22.598], [3.605, 4.47, 15.287], [7.087, 5.848, 21.136], [0.204, 4.514, 14.809], [8.202, 4.099, 20.857], [3.534, 8.684, 14.608], [3.272, 5.848, 22.662], [5.803, 7.708, 18.428], [7.09, 9.35, 21.135], [6.929, 2.277, 19.043], [1.658, 9.335, 19.054], [1.4, 0.931, 15.208], [1.377, 2.87, 14.646], [4.42, 7.593, 22.226], [1.834, 5.843, 21.139], [8.524, 9.349, 22.663], [5.684, 3.913, 18.427], [0.461, 5.85, 22.61], [7.087, 2.349, 21.141], [9.187, 3.749, 17.795], [4.591, 9.496, 18.191], [4.438, 7.215, 17.027], [5.457, 9.789, 15.553], [6.648, 5.813, 18.893], [9.641, 6.14, 18.56], [9.467, 6.031, 15.724], [9.727, 9.264, 18.108], [8.523, 2.348, 22.67], [5.71, 5.847, 22.603], [0.463, 2.345, 22.613], [2.951, 4.094, 20.854], [3.853, 1.205, 12.96], [1.546, 6.225, 14.652], [3.021, 3.263, 14.525], [10.415, 7.631, 14.641], [2.172, 0.208, 13.4], [3.971, 4.693, 18.093], [2.186, 0.246, 16.942], [7.874, 10.263, 14.364], [6.929, 4.147, 16.84], [0.978, 9.364, 14.953], [8.163, 9.2, 17.817], [3.275, 3.185, 12.881], [5.093, 8.859, 14.31], [2.291, 6.524, 13.319], [2.172, 9.163, 13.802], [4.888, 2.009, 15.958], [5.594, 0.661, 12.195]]}, "structure_after_r2SCAN": {"cell_angstrom": [10.5, 10.5, 28.0], "elements": "Si Si O O O O O Si O O Si O O O Si O O O Si O O Si Si O O O O Si O O O O Si O Si O Si O Si O O O O O Si O Si Si Si O O Si Si O O O O O O Si O O O O O Si O Si Si O Si O O O O Hf O Hf Hf Hf O O O O O O Hf Hf Hf O O O Hf Hf Hf O O O O O Hf O O O O Hf Hf O O Hf O Hf O O O Hf Hf O O O Hf Hf O O Hf O Hf Hf O Hf O Hf O O O O O O O O O O O O In O Be In O O O O O O Be O Be Be Be Be O", "tags": "00011101010000001100100100011011000111101101111110000000010110110001011022212212211211211212211211212222111122221212121212111122212211111111222211111111111111111", "positions_angstrom": [[7.484, 8.54, 6.294], [7.099, 0.85, 6.283], [1.597, 6.34, 5.952], [6.182, 8.427, 13.154], [5.52, 4.252, 12.168], [8.22, 9.506, 11.63], [4.735, 9.194, 8.961], [1.515, 7.93, 11.072], [6.748, 2.186, 5.416], [10.392, 0.533, 11.177], [2.865, 2.581, 6.419], [6.34, 3.605, 7.527], [8.898, 7.745, 6.341], [1.711, 3.65, 5.982], [1.023, 4.974, 6.593], [5.766, 0.5, 7.182], [7.698, 7.506, 17.127], [8.118, 4.556, 11.932], [5.43, 6.338, 6.058], [4.28, 2.982, 5.779], [6.933, 2.552, 10.717], [6.027, 9.98, 8.433], [9.657, 0.68, 8.113], [10.23, 2.998, 11.466], [5.428, 6.012, 7.673], [2.886, 7.628, 7.909], [1.308, 4.886, 8.195], [6.917, -0.059, 15.358], [1.624, 6.516, 10.312], [9.919, 5.189, 6.402], [6.664, 0.25, 9.679], [10.49, 5.141, 12.878], [6.574, 5.019, 8.31], [10.076, 2.051, 8.907], [5.82, 3.424, 5.986], [1.871, 1.984, 10.268], [5.964, 1.267, 10.699], [6.588, 1.545, 15.321], [3.914, 4.324, 11.916], [6.456, 7.503, 5.628], [4.434, 1.584, 10.139], [9.954, 5.164, 10.176], [7.07, 8.876, 7.842], [1.837, 7.808, 12.672], [6.777, 4.086, 11.202], [6.475, 4.958, 9.884], [9.698, 4.509, 11.63], [7.739, 8.83, 13.055], [9.547, 9.724, 10.738], [3.097, 2.569, 8.018], [2.08, 8.963, 5.823], [1.762, 10.338, 6.653], [2.645, 7.499, 6.304], [8.332, 1.097, 7.303], [2.472, 10.2, 8.097], [7.482, 9.965, 5.482], [10.321, 6.966, 8.352], [2.582, 8.89, 10.342], [4.007, 6.961, 5.615], [0.584, 5.867, 9.277], [1.369, 4.375, 16.62], [2.395, 1.121, 5.898], [9.342, 9.967, 9.146], [3.561, 4.0, 10.331], [0.201, 0.15, 6.982], [9.241, 6.435, 7.231], [7.943, 5.784, 7.922], [0.264, 1.916, 10.42], [3.154, 8.936, 8.831], [10.499, 8.439, 10.964], [3.231, 2.577, 9.622], [5.884, 4.93, 5.33], [5.919, 3.861, 20.508], [5.921, 7.362, 20.502], [8.447, 0.368, 20.702], [3.148, 5.424, 16.566], [8.444, 7.366, 20.699], [4.663, 0.361, 22.086], [6.096, 0.348, 18.395], [9.912, 3.864, 22.097], [3.193, 7.358, 20.692], [8.747, 7.642, 13.406], [5.101, 1.803, 17.399], [0.672, 0.374, 20.504], [1.875, 5.651, 18.897], [9.276, 3.12, 14.864], [4.664, 3.859, 22.091], [8.524, 2.265, 16.338], [0.839, 0.243, 18.202], [5.952, 2.113, 22.465], [3.355, 5.705, 12.398], [0.668, 3.862, 20.514], [9.913, 7.365, 22.086], [8.428, 5.52, 17.123], [0.654, 4.003, 18.415], [3.513, 2.107, 22.52], [7.272, 9.131, 18.913], [10.379, 1.056, 16.537], [0.704, 9.116, 22.448], [2.063, 7.404, 16.869], [2.081, 9.112, 20.981], [0.67, 7.36, 20.504], [3.197, 0.364, 20.695], [3.514, 9.109, 22.506], [3.792, 1.593, 14.927], [0.75, 7.418, 18.407], [3.522, 8.754, 16.563], [7.66, -0.072, 16.869], [8.763, 5.62, 22.519], [9.916, 0.365, 22.089], [5.923, 0.372, 20.506], [2.077, 2.112, 20.994], [1.466, 2.12, 18.798], [5.952, 9.112, 22.453], [3.74, 4.281, 15.186], [7.329, 5.614, 20.991], [0.395, 4.348, 14.709], [8.444, 3.865, 20.711], [3.592, 8.519, 14.522], [3.514, 5.614, 22.517], [6.036, 7.477, 18.295], [7.331, 9.116, 20.989], [7.16, 2.041, 18.897], [1.884, 9.108, 18.914], [1.505, 0.721, 15.085], [1.505, 2.668, 14.546], [4.661, 7.359, 22.081], [2.076, 5.609, 20.993], [8.765, 9.115, 22.517], [5.896, 3.679, 18.287], [0.703, 5.616, 22.465], [7.328, 2.115, 20.996], [9.374, 3.531, 17.656], [4.817, 9.268, 18.125], [4.656, 7.006, 16.908], [5.557, 9.578, 15.469], [6.877, 5.582, 18.762], [9.866, 5.899, 18.435], [9.631, 5.846, 15.604], [9.932, 9.038, 17.99], [8.765, 2.114, 22.525], [5.952, 5.613, 22.458], [0.704, 2.111, 22.468], [3.193, 3.86, 20.708], [3.901, 1.082, 12.791], [1.689, 6.069, 14.582], [3.152, 3.068, 14.441], [10.474, 7.416, 14.367], [2.273, 0.032, 13.272], [4.199, 4.475, 17.96], [2.342, 0.004, 16.785], [7.964, 10.006, 14.24], [7.118, 3.927, 16.702], [0.946, 9.213, 14.774], [8.374, 8.958, 17.672], [3.331, 3.072, 12.795], [5.133, 8.698, 14.185], [2.427, 6.421, 13.275], [2.218, 9.012, 13.736], [5.038, 1.792, 15.82], [5.74, 0.681, 12.179]]}, "run_times": ["melt and quench of 2 cells with the learned potential PET-MAD, 64 runs (161 atoms): 4,097 to 6,039 s each on 4 vCPUs (AMD EPYC).", "r²SCAN relaxation, 128 runs (161 atoms): 120 to 942 s each on 16 vCPUs (AMD EPYC, Intel Xeon).", "HSE06 single point, 4 runs (161 atoms): 430 to 622 s each on 16 vCPUs (AMD EPYC)."]}